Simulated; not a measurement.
{"formula": "NaVCl3", "space_group": "C2/c", "property": "magnetic ground state among collinear orders", "method": {"name": "r²SCAN+U (U = 1 eV on V)", "program": "dft", "known_error": "On oxides and halides with a U in our tests, it told rightly whether a magnet has a net moment or is an antiferromagnet in 158 of 184, missed measured ordered moments by 0.3 μB on average, and gave an order to 10 of 11 that really have none. Its competing phases and elements may have used any of our builds. Put on one zero, their energies agreed within 0.13 meV per atom in nine of ten, but about one magnetic run in fifty ended in another state."}, "notes": ["The moments are spins alone, and a site's is that within a sphere whose radius is about 0.4 of its atom's shortest bond.", "In our tests on five chlorides and bromides, the gap in r²SCAN with a U was up to 1.5 eV too narrow."], "caution": "Some of these results are doubtful; see the notes after them.", "structure": {"cell": {"a": 13.153, "b": 11.011, "c": 6.483, "beta": 99.91}, "sites": [["Na", "4e", 0, 0.1088, 0.25], ["Na", "4e", 0, 0.7113, 0.25], ["V", "8f", 0.2452, 0.0816, 0.9998], ["Cl", "8f", 0.1287, 0.0729, 0.64], ["Cl", "8f", 0.1398, 0.2537, 0.1055], ["Cl", "8f", 0.1516, 0.4249, 0.6428]], "relaxed_in": "r²SCAN+U (U = 1 eV on V)", "starting_structure": "a calculated one from the Alexandria database"}, "values": {"magnetic_order": "antiferromagnetic", "kind_of_order_is_decided_in_this_method": true, "net_moment_μB_per_formula_unit": 0.0, "site_moments_μB": {"V": [2.48, -2.48]}, "list_of_orders": [{"order": "the ground state's order (spins opposed in all of the V–V pairs at 3.73 Å, none at 6.43 Å and half at 6.67 Å)", "energy_meV_per_magnetic_atom": -2.6}, {"order": "spins opposed in 2/3 of the V–V pairs at 3.73 Å, half at 6.43 Å and 3/4 at 6.67 Å", "energy_meV_per_magnetic_atom": -1.6}, {"order": "spins opposed in 2/3 of the V–V pairs at 3.73 Å, all at 6.43 Å and half at 6.67 Å", "energy_meV_per_magnetic_atom": -1.6}, {"order": "spins opposed in half of the V–V pairs at 3.73 Å, half at 6.43 Å and half at 6.67 Å", "energy_meV_per_magnetic_atom": -1.3}, {"order": "parallel spins", "energy_meV_per_magnetic_atom": 0}]}, "ground_state": {"method": "r²SCAN+U", "program": "dft", "energy_above_hull_meV_per_atom": 37}, "notes_on_the_results": {"notes": ["By their coarse meshes of k-points, the list's energies can be several meV off.", "Another structure of this formula, one built by analogy in space group R-3, lies 19 meV per atom below the crystal.", "Spins are opposed in all of the V–V pairs at 3.71 Å. The spins form alternating (1 1 −1) layers, 1.8 to 3.6 Å apart.", "This is the lowest state found from 11 collinear starts. The list's distances and energies, per V, are from rougher runs with fewer k-points, on the structure relaxed from parallel spins. With the two compared states relaxed and with the full k-points, this state lies 4.5 meV per V below parallel spins. The list leaves out further states, from −1.0 up."]}}